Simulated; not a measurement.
{"formula": "As2Se2S", "space_group": "C2/m", "property": "orbital make-up of the electronic states", "method": {"name": "r²SCAN+rVV10, with Löwdin's projections of the states", "program": "our DFT code", "known_error": "In our tests on 61 crystals, our DFT code and VASP agreed within 0.05 eV on a centre and 1 point on a share nine times in ten, but another choice of orbitals often changes a share by 10 to 60% of itself, and typically moves a centre by 0.1 eV, or by 0.3 for an early metal's d and 0.7 for a metal's p."}, "notes": ["Our DFT code projects the states on free atoms' orbitals, made orthogonal by Löwdin's method, and our own script averages over energy, so counts and shares are approximate.", "A shell's centre is the mean energy of the middle 80% of its filled states, over all its element's atoms, and its marks are the means around their 10% and 90% points. Its count includes its share of the bonds, so a formally empty shell has one too.", "Energies are from the valence-band top, and states are counted down to −17 eV. A shell may have gaps between its marks, so its centre is a mean and needn't be a level. Weight in a distant band can pull a mark far out, and the centre too.", "The shares of the highest filled and the lowest empty state are means over any states that are degenerate with them. Those within 0.3 eV can differ, since a flatter band nearby can outweigh that state.", "The rest of the states lies in shells that aren't named, such as most elements' outer s, or in no orbital, as between the atoms.", "These states are calculated without spin–orbit coupling, which would split Se 4p."], "caution": "The crystal's structure or ground state is in some doubt; see the notes after the results.", "structure": {"cell": {"a": 20.328, "b": 3.684, "c": 6.697, "beta": 108.7}, "sites": [["As", "4i", 0.1452, 0, 0.3189], ["As", "4i", 0.3272, 0, 0.1258], ["Se", "4i", 0.0879, 0, 0.9375], ["Se", "4i", 0.4243, 0, 0.597], ["S", "4i", 0.2545, 0, 0.7811]], "relaxed_in": "r²SCAN+rVV10", "starting_structure": "a calculated one from the Alexandria database"}, "values": {"filled_shells": {"As 4s": {"electrons_per_atom": 1.9, "centre_eV": -10.36, "lower_mark_eV": -15.0, "upper_mark_eV": -2.0}, "As 4p": {"electrons_per_atom": 2.7, "centre_eV": null, "lower_mark_eV": null, "upper_mark_eV": -2.2}, "Se 4p": {"electrons_per_atom": 4.3, "centre_eV": -2.89, "lower_mark_eV": -6.6, "upper_mark_eV": -0.8}, "S 3p": {"electrons_per_atom": 4.5, "centre_eV": -3.19, "lower_mark_eV": -7.3, "upper_mark_eV": -0.9}}, "shares_within_0.3_eV_of_the_valence_band_top_percent": {"Se 4p": 58, "S 3p": 18, "As 4s": 15, "As 4p": 7, "the rest": 3}, "shares_within_0.3_eV_of_the_conduction_band_bottom_percent": {"As 4p": 57, "Se 4p": 21, "As 4s": 3, "S 3p": 1, "the rest": 18}, "shares_of_the_highest_filled_state_percent": {"Se 4p": 64, "As 4s": 17, "S 3p": 11, "As 4p": 5, "the rest": 4}, "shares_of_the_lowest_empty_state_percent": {"As 4p": 61, "Se 4p": 13, "As 4s": 3, "the rest": 23}}, "ground_state": {"method": "r²SCAN+rVV10", "program": "our DFT code", "energy_above_hull_meV_per_atom": 39, "magnetic_order": "none"}, "notes_on_the_results": {"notes": ["Part of As 4p lies far down, among the s bands, which pull its lower mark down to −11.8 eV, and can pull its centre too, which comes out at −4.71 eV, so neither is given as a value.", "The remaining notes are on the crystal's structure and ground state.", "The crystal's relaxation moved far from the starting structure.", "Another structure of this formula, one from our own calculations in space group P1, whose strongest bonds, judged by their lengths, form layers, lies 38 meV per atom below the crystal.", "At its size, the gap in r²SCAN+rVV10 is typically 20 to 40% too narrow, by our tests, and can be under half the real one."]}, "run_times": {"this_property": ["Our DFT code, r²SCAN+rVV10 single point with density of states (10 atoms, 320 k-points, 2,025-point k-mesh for the density of states): 46 s on 16 vCPUs (AMD EPYC)."]}}